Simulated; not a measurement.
{"formula": "KTl2V3F12", "space_group": "R-3m", "property": "band gap", "method": {"name": "HSE06, without phonons or spin–orbit coupling, but for the values that name the coupling", "program": "dft", "known_error": "In our tests on 44 magnetic insulators of 3d metals, HSE06 missed the measured gap, mostly an edge of absorption, by 0.7 eV on average, and was usually too wide."}, "notes": ["The least direct gap is taken within one spin.", "HSE06's band edges were sought on its k-mesh, at points where the ground state's bands lie at or near their edges, and where its own levels pointed to a narrower gap. So a place that symmetry doesn't fix is usually taken from those bands, and is only rough.", "Excitations within a partly filled d shell can absorb light far below this gap.", "That is with the moments along c, and is only an estimate, since a magnet's band edges may be other states in the two methods.", "Coordinates of k are in the reciprocal axes of the conventional cell.", "The remaining notes are on the crystal's structure and ground state.", "r²SCAN+U can choose the wrong magnetic order, or give one to a crystal that really has none."], "caution": "The crystal's structure or ground state is in some doubt; see the notes after the results.", "structure": {"cell": {"a": 7.506, "c": 17.456}, "sites": [["K", "3a", 0, 0, 0], ["Tl", "6c", 0, 0, 0.3769], ["V", "9d", 0.5, 0, 0.5], ["F", "18h", 0.1244, 0.8756, 0.1498], ["F", "18h", 0.1418, 0.8582, 0.7269]], "relaxed_in": "r²SCAN+U (U = 1 eV on V)", "starting_structure": "a calculated one from the Alexandria database"}, "values": {"band_gap_eV": 3.11, "gap_type": "indirect, but nearly direct", "valence_top_at": "near k = (0, 0, 0.75)", "conduction_bottom_at": "zone-boundary point k = (0, 0, 1.5)", "least_direct_gap_eV": 3.13, "least_direct_gap_at": "near k = (0, 0, 1)", "band_gap_with_spin_orbit_eV": 3.11, "sizes_of_the_largest_moments_within_atomic_spheres_μB": {"V": 1.52}}, "ground_state": {"method": "r²SCAN+U", "program": "dft", "energy_above_hull_meV_per_atom": 5, "band_gap_eV": 1.3, "band_gap_with_spin_orbit_eV": 1.3, "magnetic_order": "ferromagnetic", "kind_of_order_is_decided_in_this_method": false}, "notes_on_the_results": {"notes": ["At their nearest, the two edges' k-points lie 0.27 Å⁻¹ apart.", "Both edges belong to the majority spin.", "Spin–orbit coupling doesn't change the gap in r²SCAN+U on this structure, and so is taken not to change HSE06's.", "The remaining notes are on the crystal's structure and ground state.", "The magnetic order is undecided, since the lowest states are too close to rank with confidence."]}, "run_times": {"this_property": ["HSE06 single point with band energies (18 atoms, 3×3×3 k-mesh, bands at 4 k-points, spin-polarised): 66 s on 16 vCPUs (Intel Xeon)."]}}